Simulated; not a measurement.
{"formula": "CuIr2Te4", "space_group": "Fd-3m", "property": "Bader charges", "method": {"name": "r²SCAN, with Bader's analysis of the density", "program": "our DFT code", "known_error": "In our tests on over 100 crystals, our DFT code's and VASP's mean charges of an element differed by 0.01 e in the median, and by about 0.3 e at most, in perchlorates, where our DFT code's match a calculation with all the electrons."}, "notes": ["A Bader charge is not an oxidation state: in a salt it's usually smaller, and in an alloy it also counts how the atoms share the space.", "Our own script averages the atoms' charges, and gives any maximum of the density on a bond between two like atoms of a non-metal or metalloid to those atoms.", "Electrons between the atoms, as in an electride, count as an atom's unless the density has a maximum there.", "The values leave out spin–orbit coupling."], "caution": "The crystal's structure or ground state is in some doubt; see the notes after the results.", "structure": {"origin_choice": 2, "cell": {"a": 11.063}, "sites": [["Cu", "8a", 0.125, 0.125, 0.125], ["Ir", "16d", 0.5, 0.5, 0.5], ["Te", "32e", 0.2602, 0.2602, 0.2602]], "relaxed_in": "r²SCAN", "starting_structure": "a calculated one from the Open Quantum Materials Database"}, "values": {"mean_charges_e": {"Cu": 0.19, "Ir": -0.34, "Te": 0.12}, "mean_basin_volumes_Å3": {"Cu": 18.0, "Ir": 19.9, "Te": 27.9}}, "ground_state": {"method": "r²SCAN", "program": "our DFT code", "energy_above_hull_meV_per_atom": 7, "magnetic_order": "none"}, "notes_on_the_results": {"notes": ["The remaining notes are on the crystal's structure and ground state.", "Spin–orbit coupling takes the ground state's density of states at the Fermi level from 0.59 to 0.34 per eV per atom. So large a change may come from a sharp peak, and is then unreliable."]}, "run_times": {"this_property": ["Our DFT code, r²SCAN single point with Bader charges (14 atoms, 7×7×7 k-mesh): 34 s on 4 vCPUs (AMD EPYC)."]}}